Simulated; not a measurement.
{"material": "amorphous Si₇₈Al₁₄B₈ oxynitride with 14% N", "nominal_atomic_percent": {"Al": 5.06, "B": 2.89, "N": 8.94, "O": 54.91, "Si": 28.2}, "how_its_cells_were_made": "The learned potential PET-MAD-S 1.6 cooled 6 melts of about 101 atoms (starting temperature 4100 to 4500 K) at 110 to 120 K/ps, with its pressure corrected to DFT's, to 45% of their starting temperature, and then to 300 K in a few ps. VASP, in r²SCAN+rVV10 without spin, then relaxed each glass's atoms and volume at 0 K. Springs kept the hot anions from pairing. So fast a quench leaves more disorder than a real glass has, and the composition may really crystallise or unmix.", "caution": "Some of these results are doubtful; see the notes after them.", "cell": "Number 6 of 6. One cell's values scatter about the glass's.", "atoms_in_the_cell": {"Al": 5, "B": 2, "N": 9, "O": 55, "Si": 29}, "structure": {"method": "A learned potential's quench, last relaxed in r²SCAN+rVV10 by our DFT code.", "cubic_cell_side_angstrom": 11.037, "positions_angstrom": {"Al": [[8.71, 9.94, 7.64], [9.39, 1.42, 7.66], [7.26, 10.75, 0.4], [3.42, 1.64, 9.08], [6.55, 0.92, 8.38]], "B": [[6.86, 8.21, 0.33], [1.24, 2.11, 7.41]], "N": [[6.61, 10.52, 2.16], [7.16, 7.2, 1.06], [10.88, 3.92, 1.4], [1.1, 10.96, 4.15], [4.32, 4.95, 3.89], [6.08, 9.67, 4.93], [7.74, 2.14, 7.57], [7.31, 7.88, 3.71], [4.53, 4.55, 1.47]], "O": [[6.71, 3.55, 5.45], [2.64, 0.71, 10.38], [2.12, 2.49, 8.3], [7.01, 4.92, 7.49], [3.87, 2.78, 10.53], [0.05, 8.51, 4.73], [0.71, 7.27, 7.0], [6.63, 9.28, 10.67], [9.19, 4.09, 6.38], [10.66, 1.45, 10.7], [7.25, 7.49, 6.53], [4.47, 4.95, 6.76], [2.21, 2.47, 1.45], [9.73, 0.03, 8.81], [5.04, 7.12, 5.28], [2.27, 8.74, 3.28], [2.61, 6.22, 5.49], [8.95, 10.67, 0.39], [10.73, 1.31, 2.16], [4.22, 11.02, 3.54], [2.02, 8.47, 0.65], [9.17, 5.47, 0.03], [8.04, 6.52, 9.0], [5.43, 6.87, 8.25], [8.33, 3.66, 9.59], [10.86, 2.53, 7.58], [9.2, 0.15, 6.38], [7.14, 10.36, 8.07], [8.72, 10.2, 3.95], [7.56, 1.31, 4.45], [4.5, 0.99, 1.23], [7.08, 1.2, 10.26], [10.06, 1.58, 4.6], [4.88, 1.24, 8.37], [1.13, 2.8, 3.7], [0.02, 6.92, 0.82], [3.69, 6.98, 2.08], [4.56, 4.94, 9.61], [1.01, 9.87, 6.69], [2.72, 6.12, 8.16], [3.39, 10.51, 5.87], [6.89, 5.23, 2.93], [5.24, 1.29, 5.46], [1.94, 5.02, 2.45], [1.47, 1.35, 6.32], [5.82, 2.76, 3.2], [0.87, 4.7, 6.69], [11.01, 9.23, 2.16], [6.33, 3.57, 0.07], [8.59, 2.51, 0.93], [11.02, 9.54, 10.58], [9.25, 6.1, 2.52], [9.67, 8.66, 7.09], [4.23, 9.43, 1.51], [10.22, 5.03, 8.63]], "Si": [[4.82, 4.07, 10.93], [0.41, 8.51, 0.75], [6.4, 7.97, 5.19], [4.77, 10.81, 5.05], [0.31, 1.38, 3.66], [10.15, 10.93, 10.43], [3.05, 8.43, 1.88], [10.16, 5.61, 1.27], [1.29, 3.56, 2.26], [7.22, 9.63, 3.52], [6.95, 6.51, 7.79], [10.2, 2.33, 1.0], [6.28, 2.23, 4.66], [4.16, 5.76, 5.35], [7.6, 2.72, 10.69], [0.05, 8.59, 6.37], [5.57, 4.33, 2.87], [7.66, 6.63, 2.54], [4.29, 5.7, 8.22], [1.74, 6.08, 6.85], [1.82, 10.91, 5.74], [3.21, 1.63, 0.52], [7.64, 3.61, 6.78], [8.88, 5.21, 9.54], [4.92, 10.74, 2.13], [0.79, 9.35, 3.56], [10.51, 4.19, 7.29], [3.49, 5.46, 2.47], [8.88, 0.52, 4.82]]}}, "density": {"method": "The volume that VASP's r²SCAN+rVV10 gave after the learned potential's quench.", "known_error": "It was 4% from the measured density (root mean square) in 45 oxide glasses and dense films.", "g_per_cm3": 2.44}, "thermal_conductivity": {"method": "Calculated by the harmonic theory of Allen and Feldman, in r²SCAN+rVV10 without spin, by our plane-wave PAW DFT code. That relaxed the cell's atoms again at its volume, to 0.003 eV/Å, and found its force constants by perturbation theory, at 500 eV and Γ. They were interpolated to 4×4×4 wavevectors, with the long-ranged forces of the Born charges. A mode's diffusivity sums its couplings to the others by the heat flux, and we gave that sum's delta function a Gaussian's standard deviation of 1.6 meV, which is four spacings of the lower half of the modes. The modes have Bose–Einstein statistics, and the structure is frozen at every temperature. Anharmonicity, the long free paths of sound waves, any electrons' heat and a film's interfaces are left out.", "known_error": "It usually reads low, and it failed its check on films. For about 55 bulk oxide glasses at room temperature, it gave a median 0.8 of the measured value, and 0.65 to 1.1 for eight in ten. About a quarter of those were measured as diffusivities, which we multiplied by our own heat capacities. For 19 oxide and nitride films the median was 0.8 too, but that range was 0.5 to 1.6, and it predicted the changes between one laboratory's films no better than assuming none. In–Zn and In–Ga–Zn oxides read 0.45 to 0.75, and no oxide of Hf or Zr could be checked. Other temperatures are nearly unchecked, and the cold values can be much lower still, as Si₃N₄'s was at 100 K.", "at_300_k_w_per_m_k": 1.02, "along_x_y_and_z_at_300_k_w_per_m_k": [1.13, 1.03, 0.887], "by_temperature_w_per_m_k": {"100 K": 0.483, "150 K": 0.685, "200 K": 0.829, "250 K": 0.936, "300 K": 1.02, "400 K": 1.13, "500 K": 1.2, "600 K": 1.24}}, "dielectric_response": {"method": "Perturbation theory in r²SCAN+rVV10 by our DFT code, on a shifted 2×2×2 mesh, with the ions' part from the harmonic modes at Γ. One soft mode can dominate that part in a cell.", "known_error": "These weren't themselves checked against measurements. In 356 oxide cells both constants were a median 2% above those of a method in VASP, whose static constant erred by about 25% against measured oxides. That one was 1.6 to 1.8 times too high for five of nine films with much La or Zr, and only 0.4 to 0.6 of the four highest measured constants, those of Nb₂O₅, SrTa₂O₆, LaLuO₃ and a bismuth borate.", "electronic_dielectric_constant": 2.46, "static_dielectric_constant": 5.25, "mean_born_charges_e": {"Al": 2.62, "B": 1.98, "N": -1.96, "O": -1.68, "Si": 3.2}}, "notes_on_the_results": {"caution": ["In this cell, as last relaxed in r²SCAN+rVV10 by our DFT code, boron has only two neighbours within 2 Å at 1 of 2 sites. The learned potential's fast quench often leaves such atoms, which a real glass needn't have. In r²SCAN+rVV10, cells with them typically have a harmonic mode at 1,800 to 2,100 cm⁻¹, which cells without them lack."]}, "run_times": ["r²SCAN+rVV10 relaxation, perturbation theory with a field and Allen–Feldman sums in our DFT code (100 atoms): 392 s on 16 vCPUs (AMD EPYC)."]}